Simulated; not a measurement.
{"material": "amorphous Hf₀.₆Mg₀.₄O₁.₆ on 4H-SiC", "family": "amorphous insulators on GaN and silicon carbide", "design": {"channel": "4H-SiC", "host": "Hf", "guest": "Mg", "share": 0.4, "nitrogen": 0}, "what": "one cell of amorphous Hf₀.₆Mg₀.₄O₁.₆", "formula": "Hf24Mg16O64", "method": "Quenched from the melt with the learned potential PET-MAD, which also gave the vibrations, and relaxed with its cell in r²SCAN (our DFT code). The gap with vibrations is from one snapshot, so its difference from the gap at rest is noisy. A gap is at Γ. It passes over one filled level for every 20 anions, and up to as many empty ones that are spread over fewer than ten atoms. The optical permittivity is from r²SCAN in VASP.", "check_against_measurements": {"summary": "Barriers for holes were compared with 18 photoemission values from three groups, mostly of simple oxides on GaN. A change of insulator within one group's values was 0.63 eV off, against 1.03 eV for predicting no change, but among the metal oxides alone it was hardly better than predicting no change. Barriers for electrons failed the same check (1.6 eV off, no better than no change), and oxynitrides, the interface's own dipole and the other properties are unchecked.", "properties": {"barrier for holes": {"bar": "missed, with an error in a change of 0.63 eV, where 0.5 was allowed and predicting no change gives 1.03", "least_change_taken_as_resolved": "0.65 eV"}}, "failed": {"barrier for electrons": "an error in a change of 1.63 eV, against a bar of 0.50 and 1.60 for predicting no change"}}, "known_limit": "Against 12 measured cases on GaN and SiC, ten of this method's conduction edges were within about 0.8 eV, as often high as low. MgO's was about 3 eV too low, and that of an oxide of Al and Ti 1.5 eV too high. So a change in the barrier for electrons between insulators was no better than predicting none.", "caveats": ["By our own rule, a cell is partly crystallised if its cations' strongest Bragg peak is over half a perfect crystal's. Glassy ones have 0.15 to 0.4 of it, and some lie between.", "The hybrid's gaps of these glasses can miss those of real films by about 2 eV either way. Silica's is 9.9 eV against a measured 8.9 (Afanas'ev and Stesmans, 2000), and MgO's barriers on GaN are 2.3 eV for holes and 0.1 for electrons, against a measured 1.2 and 2.8 (Supardan and colleagues, 2019)."], "quench_ps": 14.4, "partly_crystallised": false, "density_g_cm3": 7.555, "optical_permittivity_zz": 3.835, "gap_ev": {"r2scan": 4.725, "hse06": 5.747, "dielectric_dependent_pbe0": 6.591, "dielectric_dependent_pbe0_with_vibrations": 6.413}, "cations": {"Hf": {"anions_around": 6.375, "median_bond_angstrom": 2.108}, "Mg": {"anions_around": 5.375, "median_bond_angstrom": 2.086}}, "largest_force_left_ev_angstrom": 0.048, "structure_from_learned_potential": {"lattice_angstrom": [[10.794, 0.0, 0.0], [0.0, 10.794, 0.0], [0.0, 0.0, 10.794]], "sites_fractional": [["Hf", 0.9606, 0.6779, 0.3187], ["Hf", 0.4163, 0.6403, 0.2945], ["O", 0.4441, 0.5179, 0.6374], ["Mg", 0.2296, 0.8726, 0.326], ["O", 0.3098, 0.0406, 0.0763], ["O", 0.8608, 0.3241, 0.6262], ["O", 0.1145, 0.8139, 0.9558], ["Mg", 0.716, 0.7953, 0.1733], ["O", 0.3782, 0.4621, 0.3672], ["Mg", 0.4567, 0.43, 0.7981], ["Hf", 0.4903, 0.0901, 0.4226], ["O", 0.2831, 0.3091, 0.1764], ["Mg", 0.7011, 0.6389, 0.8598], ["Mg", 0.7029, 0.2853, 0.5075], ["Hf", 0.3879, 0.3719, 0.531], ["Hf", 0.3517, 0.2139, 0.0314], ["O", 0.07, 0.2765, 0.3566], ["O", 0.2946, 0.6115, 0.9265], ["O", 0.0739, 0.7859, 0.2136], ["O", 0.5317, 0.7274, 0.1398], ["O", 0.406, 0.9697, 0.3038], ["Hf", 0.6475, 0.3226, 0.9932], ["Hf", 0.1925, 0.2154, 0.7695], ["O", 0.3804, 0.8575, 0.9331], ["Mg", 0.2072, 0.4029, 0.3265], ["O", 0.7586, 0.8394, 0.5608], ["O", 0.8547, 0.8465, 0.2991], ["Mg", 0.207, 0.9713, 0.9346], ["Mg", 0.6301, 0.8913, 0.6851], ["O", 0.7564, 0.1548, 0.028], ["O", 0.3447, 0.1187, 0.848], ["O", 0.7254, 0.8169, 0.84], ["O", 0.7387, 0.5879, 0.6843], ["O", 0.819, 0.6168, 0.195], ["Hf", 0.9765, 0.9573, 0.1763], ["O", 0.8837, 0.6004, 0.8966], ["Hf", 0.0043, 0.3926, 0.506], ["Mg", 0.1751, 0.6203, 0.5227], ["O", 0.2038, 0.4324, 0.5274], ["O", 0.9693, 0.8044, 0.7258], ["O", 0.0891, 0.2256, 0.5935], ["O", 0.321, 0.2039, 0.4329], ["Mg", 0.9395, 0.7783, 0.9037], ["Hf", 0.1046, 0.892, 0.6352], ["O", 0.765, 0.1145, 0.5574], ["O", 0.6427, 0.9952, 0.3591], ["O", 0.8234, 0.3603, 0.9147], ["Hf", 0.1865, 0.6915, 0.07], ["O", 0.4519, 0.3907, 0.9784], ["O", 0.9872, 0.018, 0.5347], ["O", 0.3444, 0.3043, 0.7068], ["O", 0.5737, 0.6709, 0.393], ["O", 0.6691, 0.5163, 0.9975], ["Hf", 0.7279, 0.9749, 0.9367], ["O", 0.0572, 0.5586, 0.0868], ["Hf", 0.9329, 0.1995, 0.9638], ["Hf", 0.4362, 0.9094, 0.1215], ["O", 0.3056, 0.7192, 0.4244], ["O", 0.2435, 0.7644, 0.6712], ["O", 0.7615, 0.3721, 0.1672], ["Hf", 0.479, 0.5658, 0.0375], ["O", 0.0377, 0.0626, 0.0341], ["O", 0.8599, 0.0679, 0.8263], ["Hf", 0.8808, 0.6932, 0.6045], ["O", 0.8426, 0.3691, 0.3926], ["O", 0.4822, 0.0006, 0.591], ["O", 0.8201, 0.617, 0.4369], ["O", 0.0109, 0.2578, 0.8064], ["O", 0.5172, 0.6142, 0.8552], ["Hf", 0.3746, 0.7289, 0.8067], ["Mg", 0.1592, 0.4047, 0.0692], ["Hf", 0.8748, 0.4928, 0.0518], ["Mg", 0.3755, 0.8461, 0.5472], ["O", 0.5841, 0.2277, 0.3353], ["O", 0.5995, 0.0235, 0.811], ["O", 0.8625, 0.0887, 0.2647], ["O", 0.5259, 0.2364, 0.5669], ["O", 0.2087, 0.2977, 0.935], ["O", 0.0323, 0.7541, 0.4909], ["O", 0.3164, 0.5563, 0.1499], ["O", 0.6205, 0.953, 0.098], ["O", 0.0662, 0.5308, 0.366], ["Hf", 0.4924, 0.1479, 0.731], ["Hf", 0.7137, 0.4938, 0.3159], ["Hf", 0.591, 0.61, 0.5673], ["Mg", 0.4636, 0.3377, 0.2464], ["O", 0.2303, 0.9579, 0.504], ["O", 0.55, 0.496, 0.2107], ["O", 0.5282, 0.2113, 0.1017], ["O", 0.9885, 0.3296, 0.0933], ["O", 0.5018, 0.761, 0.655], ["O", 0.9922, 0.5375, 0.6306], ["Hf", 0.916, 0.1476, 0.6661], ["Hf", 0.8043, 0.9733, 0.4355], ["O", 0.1365, 0.029, 0.7603], ["O", 0.5864, 0.2874, 0.8161], ["Hf", 0.1501, 0.1225, 0.4346], ["Mg", 0.9115, 0.2708, 0.2541], ["Mg", 0.6704, 0.1149, 0.2018], ["Mg", 0.8788, 0.4524, 0.7613], ["O", 0.309, 0.7852, 0.1848], ["O", 0.1159, 0.0154, 0.29], ["O", 0.8541, 0.8709, 0.0477], ["O", 0.6185, 0.4467, 0.476]]}, "structure_after_r2scan": {"lattice_angstrom": [[10.612, -0.028, -0.085], [-0.028, 10.768, -0.108], [-0.085, -0.108, 10.958]], "sites_fractional": [["Hf", 0.9628, 0.6787, 0.3208], ["Hf", 0.4155, 0.6378, 0.2921], ["O", 0.4463, 0.5204, 0.6376], ["Mg", 0.2335, 0.8742, 0.327], ["O", 0.3071, 0.0407, 0.0712], ["O", 0.8596, 0.3237, 0.624], ["O", 0.1095, 0.8148, 0.9566], ["Mg", 0.7161, 0.7954, 0.1719], ["O", 0.3766, 0.4626, 0.3656], ["Mg", 0.4614, 0.4296, 0.7957], ["Hf", 0.4924, 0.0888, 0.4234], ["O", 0.2833, 0.3072, 0.1757], ["Mg", 0.7018, 0.6371, 0.8582], ["Mg", 0.7038, 0.2857, 0.5049], ["Hf", 0.3945, 0.3741, 0.5282], ["Hf", 0.351, 0.2136, 0.0302], ["O", 0.0678, 0.2732, 0.3596], ["O", 0.292, 0.6129, 0.9262], ["O", 0.0729, 0.7855, 0.2144], ["O", 0.5327, 0.7268, 0.1393], ["O", 0.4022, 0.9762, 0.2992], ["Hf", 0.6475, 0.3226, 0.9952], ["Hf", 0.1938, 0.2198, 0.7691], ["O", 0.3822, 0.8553, 0.9346], ["Mg", 0.205, 0.3966, 0.3278], ["O", 0.7557, 0.8339, 0.5604], ["O", 0.8551, 0.8464, 0.3011], ["Mg", 0.192, 0.9756, 0.9365], ["Mg", 0.6338, 0.8911, 0.6881], ["O", 0.7605, 0.1558, 0.0285], ["O", 0.3474, 0.1242, 0.8464], ["O", 0.7311, 0.8169, 0.8401], ["O", 0.7388, 0.5881, 0.6831], ["O", 0.8181, 0.6157, 0.1989], ["Hf", 0.9744, 0.9596, 0.1782], ["O", 0.8847, 0.5978, 0.8975], ["Hf", 0.004, 0.3909, 0.5071], ["Mg", 0.1795, 0.6196, 0.5212], ["O", 0.2058, 0.4315, 0.5258], ["O", 0.9713, 0.8041, 0.7252], ["O", 0.0888, 0.2249, 0.594], ["O", 0.3221, 0.2055, 0.4304], ["Mg", 0.9327, 0.7795, 0.8999], ["Hf", 0.1038, 0.8931, 0.6339], ["O", 0.7604, 0.1112, 0.559], ["O", 0.6416, 0.991, 0.3568], ["O", 0.8242, 0.3599, 0.9174], ["Hf", 0.1837, 0.6952, 0.0688], ["O", 0.4507, 0.3886, 0.9742], ["O", 0.9841, 0.0155, 0.5353], ["O", 0.3461, 0.3049, 0.7016], ["O", 0.5764, 0.6676, 0.3897], ["O", 0.6692, 0.5177, 0.9992], ["Hf", 0.7277, 0.9777, 0.9385], ["O", 0.0561, 0.5615, 0.0868], ["Hf", 0.9378, 0.2031, 0.9625], ["Hf", 0.4337, 0.9105, 0.12], ["O", 0.3089, 0.7205, 0.4235], ["O", 0.2445, 0.7661, 0.6709], ["O", 0.7612, 0.3725, 0.1662], ["Hf", 0.4771, 0.5658, 0.0358], ["O", 0.0361, 0.0621, 0.036], ["O", 0.8593, 0.0701, 0.8263], ["Hf", 0.8837, 0.6886, 0.6052], ["O", 0.84, 0.3679, 0.3919], ["O", 0.4864, 0.9996, 0.5892], ["O", 0.8211, 0.6149, 0.4382], ["O", 0.0083, 0.2653, 0.8039], ["O", 0.5165, 0.6118, 0.8561], ["Hf", 0.374, 0.7275, 0.8081], ["Mg", 0.1665, 0.4118, 0.0716], ["Hf", 0.8744, 0.4949, 0.0535], ["Mg", 0.3763, 0.8457, 0.5523], ["O", 0.5852, 0.2264, 0.3371], ["O", 0.5967, 0.0219, 0.8138], ["O", 0.8611, 0.0893, 0.2631], ["O", 0.5288, 0.2362, 0.5677], ["O", 0.2044, 0.2976, 0.9365], ["O", 0.0338, 0.7539, 0.4925], ["O", 0.3116, 0.5545, 0.1454], ["O", 0.619, 0.956, 0.0969], ["O", 0.0661, 0.5294, 0.3655], ["Hf", 0.4947, 0.1483, 0.7289], ["Hf", 0.7115, 0.4937, 0.3161], ["Hf", 0.5923, 0.6137, 0.5643], ["Mg", 0.463, 0.3344, 0.2475], ["O", 0.2322, 0.9593, 0.5068], ["O", 0.5467, 0.4933, 0.2081], ["O", 0.5294, 0.2127, 0.1025], ["O", 0.9915, 0.3319, 0.0953], ["O", 0.5035, 0.7603, 0.6586], ["O", 0.9968, 0.5365, 0.632], ["Hf", 0.9146, 0.147, 0.6673], ["Hf", 0.8017, 0.9665, 0.4396], ["O", 0.1304, 0.0341, 0.7599], ["O", 0.5906, 0.2867, 0.8162], ["Hf", 0.1511, 0.1225, 0.4367], ["Mg", 0.9107, 0.2719, 0.2519], ["Mg", 0.6713, 0.1149, 0.2033], ["Mg", 0.8871, 0.447, 0.7651], ["O", 0.3094, 0.7848, 0.1854], ["O", 0.1165, 0.0149, 0.2929], ["O", 0.8513, 0.8695, 0.0501], ["O", 0.612, 0.4461, 0.4744]]}, "run_times": ["r²SCAN and HSE06 on the channel's crystal in our DFT code (8 atoms): 8 s on 16 vCPUs (Intel Xeon).", "melt, quench and vibrations of the glass with PET-MAD, 6 runs (104 atoms): 1,534 to 2,556 s each on 4 vCPUs (AMD EPYC).", "r²SCAN relaxation of the glass in our DFT code, 6 runs (104 atoms): 89 to 651 s each on 16 vCPUs (AMD EPYC, Intel Xeon).", "levels of the glass in our DFT code, once with HSE06 and twice with dielectric-dependent PBE0, 6 runs (104 atoms): 507 to 1,567 s each on 16 vCPUs (AMD EPYC, Intel Xeon).", "melt and quench of the insulator on the channel with PET-MAD, 10 runs (284 atoms): 724 to 2,176 s each on 16 vCPUs (AMD EPYC, Intel Xeon).", "r²SCAN relaxation of the stack in our DFT code, 10 runs (380 atoms): 258 to 568 s each on 16 vCPUs (AMD EPYC, Intel Xeon)."]}